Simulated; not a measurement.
{"formula": "La6AlTe5", "space_group": "C2/m", "property": "orbital make-up of the electronic states", "method": {"name": "r²SCAN+rVV10, with Löwdin's projections of the states", "program": "our DFT code", "known_error": "In our tests on 61 crystals, our DFT code and VASP agreed within 0.05 eV on a centre and 1 point on a share nine times in ten, but another choice of orbitals often changes a share by 10 to 60% of itself, and typically moves a centre by 0.1 eV, or by 0.3 for an early metal's d and 0.7 for a metal's p."}, "notes": ["Our DFT code projects the states on free atoms' orbitals, made orthogonal by Löwdin's method, and our own script averages over energy, so counts and shares are approximate.", "A shell's centre is the mean energy of the middle 80% of its filled states, over all its element's atoms, and its marks are the means around their 10% and 90% points. Its count includes its share of the bonds, so a formally empty shell has one too.", "Energies are from the Fermi level, and states are counted down to −12 eV, or −17 for La 5d, Al 3p, Te 5s and Te 5p. A shell may have gaps between its marks, so its centre is a mean and needn't be a level. Weight in a distant band can pull a mark far out, and the centre too.", "Densities of states are of both spins, and are converged to about 5%, except beside narrow peaks and in dips. Those at the Fermi level are averaged over about 0.1 eV, so beside a steep edge they take in its tail.", "The rest of the states lies in shells that aren't named, such as most elements' outer s, or in no orbital, as between the atoms. Most metals' empty p shells aren't projected on, so their neighbours' counts and shares take in part of that weight.", "The d shell of La is wide enough to take in part of the neighbours' states, so its weight in the filled states and at the Fermi level can be too high.", "The f shell of La is empty in the free atom, so its count is mixed in from other states, and its weight in the filled states and at the Fermi level depends much on the projection.", "These states are calculated without spin–orbit coupling, which would split Te 5p."], "values": {"filled_shells": {"La 5d": {"electrons_per_atom": 2.1, "centre_eV": -2.64, "lower_mark_eV": null, "upper_mark_eV": -0.4}, "La 4f": {"electrons_per_atom": 0.2, "centre_eV": -2.02, "lower_mark_eV": -4.1, "upper_mark_eV": -0.1}, "Al 3p": {"electrons_per_atom": 2.3, "centre_eV": -0.87, "lower_mark_eV": -1.8, "upper_mark_eV": -0.5}, "Te 5s": {"electrons_per_atom": 1.6, "centre_eV": -12.05, "lower_mark_eV": -12.3, "upper_mark_eV": -11.8}, "Te 5p": {"electrons_per_atom": 4.4, "centre_eV": -3.78, "lower_mark_eV": -4.7, "upper_mark_eV": -3.1}}, "states_at_the_fermi_level_per_eV_per_atom": 0.5, "mean_states_per_eV_per_atom_in_ranges_from_the_fermi_level": {"−1.5 to 0 eV": 0.5, "−0.3 to 0 eV": 0.44, "0 to 0.3 eV": 0.55, "0 to 1.5 eV": 1.64}, "shares_at_the_fermi_level_percent": {"La 5d": 72, "La 4f": 13, "Te 5p": 6, "Al 3p": 5, "the rest": 5}, "states_at_the_fermi_level_per_eV_per_atom_of_its_element": {"La 5d": 0.71, "La 4f": 0.12, "Al 3p": 0.29, "Te 5s": 0.003, "Te 5p": 0.067}}, "structure": {"cell": {"a": 7.927, "b": 13.722, "c": 7.922, "beta": 109.47}, "sites": [["La", "4i", 0.2388, 0, 0.7561], ["La", "8j", 0.2405, 0.1605, 0.2413], ["Al", "2a", 0, 0, 0], ["Te", "2d", 0, 0.5, 0.5], ["Te", "4g", 0, 0.3342, 0], ["Te", "4h", 0, 0.1716, 0.5]], "relaxed_in": "r²SCAN+rVV10", "starting_structure": "a calculated one from the Alexandria database"}, "ground_state": {"method": "r²SCAN+rVV10", "program": "our DFT code", "energy_above_hull_meV_per_atom": 6, "magnetic_order": "none"}, "notes_on_the_results": {"notes": ["Part of La 5d lies far down, among the s bands, which pull its lower mark down to −7.3 eV, so that isn't given as a value.", "Within 1.5 eV of the Fermi level the density of states, per eV and atom and averaged over about 0.1 eV, is highest (8.49) at the upper end of that range. Unaveraged, it is under 0.002, as in a gap or a very light band, from about −2.72 to −1.27 eV."]}, "run_times": {"this_property": ["Our DFT code, r²SCAN+rVV10 single point with density of states (12 atoms, 180 k-points, 900-point k-mesh for the density of states): 74 s on 16 vCPUs (AMD EPYC)."]}}